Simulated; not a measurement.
{"formula": "NaCeIn4S8", "space_group": "R3m", "property": "band gap", "method": {"name": "HSE06, without phonons or spin–orbit coupling", "program": "dft", "known_error": "We have no test on such magnets, and in our tests on 44 magnetic insulators of 3d metals HSE06 missed the measured gap by 0.7 eV on average."}, "notes": ["Whether the gap is direct is judged in the zone of the magnetic cell, which is twice as large as the crystal's primitive cell and folds its bands.", "HSE06 with spin–orbit coupling isn't set up here for magnets.", "Spin–orbit coupling, which is left out, splits a partly filled f shell, and may change this gap markedly.", "The remaining notes are on the crystal's structure and ground state.", "r²SCAN leaves the 4f electron of trivalent Ce at the Fermi level, which can make an insulator a metal. A partly filled 4f shell has several states in r²SCAN, and a calculation can end in one that is up to 0.1 eV per atom above the lowest.", "r²SCAN+rVV10 can give a metal moments that are too large, or that the real one lacks, and can choose the wrong order."], "caution": "The crystal's structure or ground state is in some doubt; see the notes after the results.", "structure": {"cell": {"a": 7.78, "c": 19.636}, "sites": [["Na", "3a", 0, 0, 0], ["Ce", "3a", 0, 0, 0.3624], ["In", "3a", 0, 0, 0.7452], ["In", "9b", 0.1594, 0.8406, 0.2046], ["S", "3a", 0, 0, 0.1319], ["S", "3a", 0, 0, 0.6094], ["S", "9b", 0.1597, 0.8403, 0.4592], ["S", "9b", 0.1727, 0.8273, 0.9423]], "relaxed_in": "r²SCAN+rVV10", "starting_structure": "a calculated one from the Alexandria database"}, "values": {"band_gap_eV": 0.72, "gap_type": "indirect, but nearly direct", "least_direct_gap_eV": 0.74, "band_gap_with_spin_orbit_eV": null}, "ground_state": {"method": "r²SCAN+rVV10", "program": "dft", "energy_above_hull_meV_per_atom": 90, "band_gap_eV": 0.0, "magnetic_order": "antiferromagnetic", "kind_of_order_is_decided_in_this_method": false}, "notes_on_the_results": {"notes": ["The moments change markedly in HSE06: one on Ce is 0.98 μB and has turned over, against 0.87 μB in r²SCAN+rVV10.", "The structure was relaxed as a metal's, since r²SCAN+rVV10 leaves it no gap.", "The remaining notes are on the crystal's structure and ground state.", "The magnetic order is undecided, since the lowest states are too close to rank with confidence. The spins lie 7.8 Å or more apart and hardly couple, so they would be paramagnetic at all but the lowest temperatures.", "The ground state's Fermi level lies about 0.9 eV above a gap of about 0.9 eV, with 2 electrons between them for every 28 atoms."]}, "run_times": {"this_property": ["HSE06 single point with band energies, 3 runs (28 atoms, 36 k-points, spin-polarised): from 6.5 min (bands at 3 k-points) to 53 min (bands at 5 k-points) on 32 vCPUs (AMD EPYC), summing to 67 min.", "PBEsol+U single point, 4 runs (28 atoms, 4 k-points, spin-polarised): 22 s to 2.7 min each on 4 vCPUs (AMD EPYC), summing to 5.9 min.", "PBEsol+U search for the lowest filling of the orbitals (28 atoms, 4 k-points, spin-polarised, light settings): 12 s on 4 vCPUs (AMD EPYC).", "Together these used 36 vCPU-hours."]}}